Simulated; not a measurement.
{"material": "amorphous Hf₀.₈Ba₀.₂O₁.₈ on GaN", "family": "amorphous insulators on GaN and silicon carbide", "design": {"channel": "GaN", "host": "Hf", "guest": "Ba", "share": 0.2, "nitrogen": 0}, "what": "one periodic stack of amorphous Hf₀.₈Ba₀.₂O₁.₈ and GaN(0001), with two interfaces", "formula": "Ba7Ga120Hf28H18N120O72", "method": "Quenched from the melt with the learned potential PET-MAD, and partly relaxed in r²SCAN with the channel's inner planes held. The barriers use this stack's line-up, HSE06 edges for the channel, and dielectric-dependent PBE0 edges for the vibrating glass. The channel is two mirrored halves, whose backs are capped with hydrogen and face each other across a gap.", "check_against_measurements": {"summary": "Barriers for holes were compared with 18 photoemission values from three groups, mostly of simple oxides on GaN. A change of insulator within one group's values was 0.63 eV off, against 1.03 eV for predicting no change, but among the metal oxides alone it was hardly better than predicting no change. Barriers for electrons failed the same check (1.6 eV off, no better than no change), and oxynitrides, the interface's own dipole and the other properties are unchecked.", "properties": {"barrier for holes": {"bar": "missed, with an error in a change of 0.63 eV, where 0.5 was allowed and predicting no change gives 1.03", "least_change_taken_as_resolved": "0.65 eV"}}, "failed": {"barrier for electrons": "an error in a change of 1.63 eV, against a bar of 0.50 and 1.60 for predicting no change"}}, "known_limit": "Against 12 measured cases on GaN and SiC, ten of this method's conduction edges were within about 0.8 eV, as often high as low. MgO's was about 3 eV too low, and that of an oxide of Al and Ti 1.5 eV too high. So a change in the barrier for electrons between insulators was no better than predicting none.", "caveats": ["By our own rule, a cell is partly crystallised if its cations' strongest Bragg peak is over half a perfect crystal's. Glassy ones have 0.15 to 0.4 of it, and some lie between.", "The hybrid's gaps of these glasses can miss those of real films by about 2 eV either way. Silica's is 9.9 eV against a measured 8.9 (Afanas'ev and Stesmans, 2000), and MgO's barriers on GaN are 2.3 eV for holes and 0.1 for electrons, against a measured 1.2 and 2.8 (Supardan and colleagues, 2019)."], "against_photoemission": "This very pair wasn't compared. In the check's HfO₂ on GaN, the barrier for holes is 0.31 eV above the median of 2 series of measurements (whose values span 1.3 eV). This design may miss by another amount.", "quench_ps": 13.8, "partly_crystallised": false, "strongest_bragg_peak_of_the_cations": 0.37, "barriers_ev": {"electrons": 1.545, "holes": 1.458}, "r2scan_gap_at_one_k_point_ev": 2.366, "largest_force_left_ev_angstrom": 0.11, "structure_from_learned_potential": {"lattice_angstrom": [[9.567, 5.524, 0.0], [-9.567, 5.524, 0.0], [0.0, 0.0, 46.437]], "sites_fractional": [["Ga", 0.996, 0.5028, 0.6046], ["Ga", 0.1637, 0.8404, 0.6055], ["Ga", 0.9972, 0.0034, 0.6033], ["Ga", 0.1643, 0.3391, 0.6049], ["Ga", 0.3268, 0.667, 0.6053], ["Ga", 0.3306, 0.1722, 0.6035], ["Ga", 0.5007, 0.5076, 0.6022], ["Ga", 0.6638, 0.8359, 0.6025], ["Ga", 0.4965, 0.0005, 0.6039], ["Ga", 0.66, 0.3359, 0.6029], ["Ga", 0.8315, 0.6672, 0.6035], ["Ga", 0.8279, 0.1705, 0.6046], ["N", 0.1615, 0.6713, 0.5914], ["N", 0.3316, 0.0047, 0.5909], ["N", 0.1629, 0.1717, 0.5905], ["N", 0.3293, 0.5043, 0.5901], ["N", 0.4941, 0.8317, 0.5905], ["N", 0.4953, 0.3367, 0.5894], ["N", 0.6676, 0.672, 0.5893], ["N", 0.8316, 0.0061, 0.5903], ["N", 0.6612, 0.1674, 0.5901], ["N", 0.831, 0.501, 0.59], ["N", 0.999, 0.8369, 0.5902], ["N", 0.9966, 0.3354, 0.5912], ["Ga", 0.166, 0.6674, 0.5489], ["Ga", 0.3331, 0.0004, 0.5486], ["Ga", 0.1662, 0.1677, 0.5484], ["Ga", 0.3325, 0.5007, 0.5483], ["Ga", 0.4987, 0.8325, 0.5483], ["Ga", 0.4994, 0.3334, 0.5478], ["Ga", 0.6672, 0.6674, 0.5478], ["Ga", 0.8335, 0.0012, 0.5482], ["Ga", 0.6661, 0.1665, 0.5482], ["Ga", 0.8335, 0.5003, 0.5482], ["Ga", 0.0003, 0.8336, 0.5483], ["Ga", 0.9996, 0.3334, 0.5487], ["N", 0.0, 0.5, 0.5345], ["N", 0.1667, 0.8333, 0.5345], ["N", 0.0, 0.0, 0.5345], ["N", 0.1667, 0.3333, 0.5345], ["N", 0.3333, 0.6667, 0.5345], ["N", 0.3333, 0.1667, 0.5345], ["N", 0.5, 0.5, 0.5345], ["N", 0.6667, 0.8333, 0.5345], ["N", 0.5, 0.0, 0.5345], ["N", 0.6667, 0.3333, 0.5345], ["N", 0.8333, 0.6667, 0.5345], ["N", 0.8333, 0.1667, 0.5345], ["Ga", 0.0, 0.5, 0.4923], ["Ga", 0.1667, 0.8333, 0.4923], ["Ga", 0.0, 0.0, 0.4923], ["Ga", 0.1667, 0.3333, 0.4923], ["Ga", 0.3333, 0.6667, 0.4923], ["Ga", 0.3333, 0.1667, 0.4923], ["Ga", 0.5, 0.5, 0.4923], ["Ga", 0.6667, 0.8333, 0.4923], ["Ga", 0.5, 0.0, 0.4923], ["Ga", 0.6667, 0.3333, 0.4923], ["Ga", 0.8333, 0.6667, 0.4923], ["Ga", 0.8333, 0.1667, 0.4923], ["N", 0.1667, 0.6667, 0.4786], ["N", 0.3333, 1.0, 0.4786], ["N", 0.1667, 0.1667, 0.4786], ["N", 0.3333, 0.5, 0.4786], ["N", 0.5, 0.8333, 0.4786], ["N", 0.5, 0.3333, 0.4786], ["N", 0.6667, 0.6667, 0.4786], ["N", 0.8333, 1.0, 0.4786], ["N", 0.6667, 0.1667, 0.4786], ["N", 0.8333, 0.5, 0.4786], ["N", 0.0, 0.8333, 0.4786], ["N", 1.0, 0.3333, 0.4786], ["Ga", 0.1667, 0.6667, 0.4364], ["Ga", 0.3333, 1.0, 0.4364], ["Ga", 0.1667, 0.1667, 0.4364], ["Ga", 0.3333, 0.5, 0.4364], ["Ga", 0.5, 0.8333, 0.4364], ["Ga", 0.5, 0.3333, 0.4364], ["Ga", 0.6667, 0.6667, 0.4364], ["Ga", 0.8333, 1.0, 0.4364], ["Ga", 0.6667, 0.1667, 0.4364], ["Ga", 0.8333, 0.5, 0.4364], ["Ga", 0.0, 0.8333, 0.4364], ["Ga", 1.0, 0.3333, 0.4364], ["N", 0.0, 0.5, 0.4226], ["N", 0.1667, 0.8333, 0.4226], ["N", 0.0, 0.0, 0.4226], ["N", 0.1667, 0.3333, 0.4226], ["N", 0.3333, 0.6667, 0.4226], ["N", 0.3333, 0.1667, 0.4226], ["N", 0.5, 0.5, 0.4226], ["N", 0.6667, 0.8333, 0.4226], ["N", 0.5, 0.0, 0.4226], ["N", 0.6667, 0.3333, 0.4226], ["N", 0.8333, 0.6667, 0.4226], ["N", 0.8333, 0.1667, 0.4226], ["Ga", 0.0, 0.5, 0.3805], ["Ga", 0.1667, 0.8333, 0.3805], ["Ga", 0.0, 0.0, 0.3805], ["Ga", 0.1667, 0.3333, 0.3805], ["Ga", 0.3333, 0.6667, 0.3805], ["Ga", 0.3333, 0.1667, 0.3805], ["Ga", 0.5, 0.5, 0.3805], ["Ga", 0.6667, 0.8333, 0.3805], ["Ga", 0.5, 0.0, 0.3805], ["Ga", 0.6667, 0.3333, 0.3805], ["Ga", 0.8333, 0.6667, 0.3805], ["Ga", 0.8333, 0.1667, 0.3805], ["N", 0.1667, 0.6667, 0.3667], ["N", 0.3333, 1.0, 0.3667], ["N", 0.1667, 0.1667, 0.3667], ["N", 0.3333, 0.5, 0.3667], ["N", 0.5, 0.8333, 0.3667], ["N", 0.5, 0.3333, 0.3667], ["N", 0.6667, 0.6667, 0.3667], ["N", 0.8333, 1.0, 0.3667], ["N", 0.6667, 0.1667, 0.3667], ["N", 0.8333, 0.5, 0.3667], ["N", 0.0, 0.8333, 0.3667], ["N", 1.0, 0.3333, 0.3667], ["H", 0.3333, 1.0, 0.3447], ["H", 0.1667, 0.1667, 0.3447], ["H", 0.3333, 0.5, 0.3447], ["H", 0.5, 0.8333, 0.3447], ["H", 0.6667, 0.6667, 0.3447], ["H", 0.6667, 0.1667, 0.3447], ["H", 0.8333, 0.5, 0.3447], ["H", 0.0, 0.8333, 0.3447], ["H", 1.0, 0.3333, 0.3447], ["Ga", 0.0021, 0.4932, 0.0012], ["Ga", 0.1596, 0.8248, 0.9999], ["Ga", 0.9926, 0.9868, 0.0006], ["Ga", 0.1621, 0.321, 0.9988], ["Ga", 0.331, 0.661, 0.0006], ["Ga", 0.337, 0.1655, 0.9993], ["Ga", 0.4989, 0.4976, 0.9979], ["Ga", 0.6646, 0.8316, 0.9997], ["Ga", 0.4949, 0.9988, 0.9986], ["Ga", 0.6738, 0.3539, 0.0011], ["Ga", 0.8194, 0.6385, 0.0026], ["Ga", 0.8348, 0.1623, 0.9956], ["N", 0.1677, 0.6641, 0.0141], ["N", 0.3279, 0.994, 0.0135], ["N", 0.1646, 0.1565, 0.0129], ["N", 0.3279, 0.4924, 0.0131], ["N", 0.4966, 0.8323, 0.0134], ["N", 0.4985, 0.3336, 0.0141], ["N", 0.6636, 0.6635, 0.0134], ["N", 0.8298, 0.998, 0.0135], ["N", 0.6671, 0.1715, 0.0092], ["N", 0.8432, 0.4934, 0.0184], ["N", 0.9893, 0.8172, 0.0133], ["N", 0.9983, 0.3232, 0.013], ["Ga", 0.1669, 0.6665, 0.0559], ["Ga", 0.3328, 0.9992, 0.0555], ["Ga", 0.1669, 0.1658, 0.0553], ["Ga", 0.3325, 0.4986, 0.0553], ["Ga", 0.4994, 0.8333, 0.0555], ["Ga", 0.4995, 0.3337, 0.0558], ["Ga", 0.6656, 0.6664, 0.0557], ["Ga", 0.8327, 0.0004, 0.0554], ["Ga", 0.6678, 0.1678, 0.0542], ["Ga", 0.8348, 0.4994, 0.0584], ["Ga", 0.9989, 0.8311, 0.0557], ["Ga", 0.9995, 0.3313, 0.0552], ["N", 0.0, 0.5, 0.0697], ["N", 0.1667, 0.8333, 0.0697], ["N", 0.0, 0.0, 0.0697], ["N", 0.1667, 0.3333, 0.0697], ["N", 0.3333, 0.6667, 0.0697], ["N", 0.3333, 0.1667, 0.0697], ["N", 0.5, 0.5, 0.0697], ["N", 0.6667, 0.8333, 0.0697], ["N", 0.5, 0.0, 0.0697], ["N", 0.6667, 0.3333, 0.0697], ["N", 0.8333, 0.6667, 0.0697], ["N", 0.8333, 0.1667, 0.0697], ["Ga", 0.0, 0.5, 0.1119], ["Ga", 0.1667, 0.8333, 0.1119], ["Ga", 0.0, 0.0, 0.1119], ["Ga", 0.1667, 0.3333, 0.1119], ["Ga", 0.3333, 0.6667, 0.1119], ["Ga", 0.3333, 0.1667, 0.1119], ["Ga", 0.5, 0.5, 0.1119], ["Ga", 0.6667, 0.8333, 0.1119], ["Ga", 0.5, 0.0, 0.1119], ["Ga", 0.6667, 0.3333, 0.1119], ["Ga", 0.8333, 0.6667, 0.1119], ["Ga", 0.8333, 0.1667, 0.1119], ["N", 0.1667, 0.6667, 0.1256], ["N", 0.3333, 1.0, 0.1256], ["N", 0.1667, 0.1667, 0.1256], ["N", 0.3333, 0.5, 0.1256], ["N", 0.5, 0.8333, 0.1256], ["N", 0.5, 0.3333, 0.1256], ["N", 0.6667, 0.6667, 0.1256], ["N", 0.8333, 1.0, 0.1256], ["N", 0.6667, 0.1667, 0.1256], ["N", 0.8333, 0.5, 0.1256], ["N", 0.0, 0.8333, 0.1256], ["N", 1.0, 0.3333, 0.1256], ["Ga", 0.1667, 0.6667, 0.1678], ["Ga", 0.3333, 1.0, 0.1678], ["Ga", 0.1667, 0.1667, 0.1678], ["Ga", 0.3333, 0.5, 0.1678], ["Ga", 0.5, 0.8333, 0.1678], ["Ga", 0.5, 0.3333, 0.1678], ["Ga", 0.6667, 0.6667, 0.1678], ["Ga", 0.8333, 1.0, 0.1678], ["Ga", 0.6667, 0.1667, 0.1678], ["Ga", 0.8333, 0.5, 0.1678], ["Ga", 0.0, 0.8333, 0.1678], ["Ga", 1.0, 0.3333, 0.1678], ["N", 0.0, 0.5, 0.1816], ["N", 0.1667, 0.8333, 0.1816], ["N", 0.0, 0.0, 0.1816], ["N", 0.1667, 0.3333, 0.1816], ["N", 0.3333, 0.6667, 0.1816], ["N", 0.3333, 0.1667, 0.1816], ["N", 0.5, 0.5, 0.1816], ["N", 0.6667, 0.8333, 0.1816], ["N", 0.5, 0.0, 0.1816], ["N", 0.6667, 0.3333, 0.1816], ["N", 0.8333, 0.6667, 0.1816], ["N", 0.8333, 0.1667, 0.1816], ["Ga", 0.0, 0.5, 0.2237], ["Ga", 0.1667, 0.8333, 0.2237], ["Ga", 0.0, 0.0, 0.2237], ["Ga", 0.1667, 0.3333, 0.2237], ["Ga", 0.3333, 0.6667, 0.2237], ["Ga", 0.3333, 0.1667, 0.2237], ["Ga", 0.5, 0.5, 0.2237], ["Ga", 0.6667, 0.8333, 0.2237], ["Ga", 0.5, 0.0, 0.2237], ["Ga", 0.6667, 0.3333, 0.2237], ["Ga", 0.8333, 0.6667, 0.2237], ["Ga", 0.8333, 0.1667, 0.2237], ["N", 0.1667, 0.6667, 0.2375], ["N", 0.3333, 1.0, 0.2375], ["N", 0.1667, 0.1667, 0.2375], ["N", 0.3333, 0.5, 0.2375], ["N", 0.5, 0.8333, 0.2375], ["N", 0.5, 0.3333, 0.2375], ["N", 0.6667, 0.6667, 0.2375], ["N", 0.8333, 1.0, 0.2375], ["N", 0.6667, 0.1667, 0.2375], ["N", 0.8333, 0.5, 0.2375], ["N", 0.0, 0.8333, 0.2375], ["N", 1.0, 0.3333, 0.2375], ["H", 0.3333, 1.0, 0.2595], ["H", 0.1667, 0.1667, 0.2595], ["H", 0.3333, 0.5, 0.2595], ["H", 0.5, 0.8333, 0.2595], ["H", 0.6667, 0.6667, 0.2595], ["H", 0.6667, 0.1667, 0.2595], ["H", 0.8333, 0.5, 0.2595], ["H", 0.0, 0.8333, 0.2595], ["H", 1.0, 0.3333, 0.2595], ["O", 0.9506, 0.8776, 0.8169], ["Hf", 0.1567, 0.0264, 0.6706], ["O", 0.1352, 0.1083, 0.8493], ["Hf", 0.1262, 0.637, 0.9339], ["O", 0.4976, 0.5162, 0.6411], ["O", 0.4702, 0.4986, 0.9595], ["O", 0.4917, 0.9704, 0.6436], ["Hf", 0.6635, 0.0018, 0.6689], ["O", 0.9621, 0.365, 0.6974], ["O", 0.4937, 0.0116, 0.845], ["O", 0.3776, 0.2098, 0.7434], ["O", 0.8031, 0.9748, 0.6905], ["O", 0.6571, 0.1671, 0.6918], ["O", 0.8353, 0.6777, 0.6425], ["Hf", 0.1409, 0.4969, 0.6742], ["O", 0.8298, 0.0415, 0.7946], ["O", 0.2024, 0.5312, 0.9094], ["O", 0.9767, 0.5975, 0.9075], ["Hf", 0.3538, 0.8847, 0.8741], ["O", 0.8206, 0.1121, 0.7377], ["O", 0.1558, 0.2974, 0.958], ["O", 0.1495, 0.8194, 0.9591], ["O", 0.4027, 0.2755, 0.8548], ["Ba", 0.5886, 0.9979, 0.7902], ["O", 0.6657, 0.4544, 0.7624], ["O", 0.1783, 0.3414, 0.755], ["Ba", 0.8268, 0.7098, 0.9334], ["O", 0.8497, 0.1563, 0.955], ["O", 0.492, 0.8486, 0.6935], ["Hf", 0.2889, 0.9984, 0.9358], ["O", 0.2875, 0.6648, 0.6449], ["O", 0.5992, 0.1873, 0.7472], ["O", 0.3231, 0.0061, 0.695], ["O", 0.0687, 0.2163, 0.8981], ["O", 0.3532, 0.7095, 0.7528], ["O", 0.7064, 0.2953, 0.8791], ["O", 0.6451, 0.8241, 0.749], ["Hf", 0.6814, 0.5462, 0.7234], ["Ba", 0.1065, 0.8076, 0.7374], ["O", 0.8329, 0.7207, 0.7434], ["O", 0.3528, 0.3978, 0.8998], ["Hf", 0.8139, 0.2863, 0.7315], ["O", 0.4762, 0.9865, 0.9579], ["Ba", 0.9842, 0.4018, 0.8771], ["O", 0.392, 0.0934, 0.8956], ["O", 0.1525, 0.7878, 0.7907], ["O", 0.3078, 0.4854, 0.6959], ["Hf", 0.2826, 0.2823, 0.8217], ["Hf", 0.3112, 0.342, 0.7283], ["O", 0.0807, 0.2287, 0.8077], ["Hf", 0.4895, 0.184, 0.7103], ["Hf", 0.321, 0.833, 0.6694], ["O", 0.8306, 0.9271, 0.9088], ["Hf", 0.6755, 0.8758, 0.8819], ["O", 0.6864, 0.7023, 0.6979], ["O", 0.0066, 0.499, 0.9624], ["O", 0.15, 0.0467, 0.9186], ["O", 0.6858, 0.861, 0.6421], ["Hf", 0.3943, 0.579, 0.872], ["O", 0.4441, 0.4022, 0.7961], ["O", 0.4927, 0.3604, 0.6966], ["Ba", 0.1881, 0.5572, 0.7903], ["O", 0.1838, 0.3697, 0.6452], ["Hf", 0.9831, 0.1843, 0.7669], ["O", 0.7639, 0.4298, 0.7065], ["Hf", 0.9416, 0.0456, 0.8287], ["O", 0.6403, 0.8323, 0.9608], ["O", 0.5031, 0.6901, 0.9089], ["O", 0.9983, 0.9908, 0.6434], ["O", 0.9843, 0.4795, 0.6452], ["O", 0.1821, 0.6756, 0.6946], ["Hf", 0.1535, 0.9229, 0.8171], ["O", 0.2132, 0.2024, 0.6947], ["O", 0.5875, 0.7026, 0.855], ["O", 0.9678, 0.9593, 0.9619], ["O", 0.6068, 0.2504, 0.8131], ["O", 0.7271, 0.4973, 0.9709], ["Hf", 0.4896, 0.8247, 0.938], ["O", 0.276, 0.443, 0.8409], ["Hf", 0.8335, 0.9042, 0.7286], ["Hf", 0.357, 0.3715, 0.6639], ["O", 0.1895, 0.8798, 0.6458], ["O", 0.5653, 0.9505, 0.9005], ["O", 0.0061, 0.029, 0.7501], ["O", 0.2992, 0.8257, 0.9162], ["O", 0.9374, 0.3539, 0.7648], ["Hf", 0.2359, 0.1909, 0.8875], ["O", 0.3101, 0.1871, 0.6434], ["O", 0.7982, 0.1772, 0.6447], ["O", 0.3228, 0.6529, 0.959], ["O", 0.3749, 0.1631, 0.9606], ["O", 0.3281, 0.706, 0.8593], ["Hf", 0.5438, 0.2064, 0.8548], ["O", 0.3009, 0.1149, 0.8017], ["O", 0.4902, 0.5304, 0.7377], ["O", 0.7928, 0.0239, 0.8543], ["Ba", 0.6847, 0.663, 0.7948], ["Hf", 0.8004, 0.3486, 0.6664], ["Hf", 0.8202, 0.8158, 0.665], ["O", 0.9884, 0.8881, 0.6951], ["Hf", 0.5129, 0.28, 0.7796], ["O", 0.1911, 0.8715, 0.8544], ["Hf", 0.3081, 0.463, 0.9371], ["Hf", 0.9738, 0.0978, 0.9339], ["O", 0.6598, 0.3446, 0.642], ["Hf", 0.4764, 0.705, 0.725], ["Ba", 0.6658, 0.2422, 0.9331]]}, "structure_after_r2scan": {"lattice_angstrom": [[9.567, 5.524, 0.0], [-9.567, 5.524, 0.0], [0.0, 0.0, 46.437]], "sites_fractional": [["Ga", 0.9996, 0.5036, 0.6048], ["Ga", 0.1671, 0.8408, 0.6058], ["Ga", 0.0009, 0.0041, 0.6036], ["Ga", 0.1683, 0.3397, 0.6051], ["Ga", 0.3305, 0.6678, 0.6052], ["Ga", 0.3341, 0.1726, 0.6035], ["Ga", 0.5039, 0.5082, 0.6023], ["Ga", 0.6673, 0.8368, 0.6028], ["Ga", 0.5003, 0.0016, 0.6041], ["Ga", 0.664, 0.3369, 0.6033], ["Ga", 0.8347, 0.6682, 0.6038], ["Ga", 0.8316, 0.1718, 0.6048], ["N", 0.165, 0.6722, 0.5915], ["N", 0.3348, 0.005, 0.591], ["N", 0.1663, 0.1724, 0.5906], ["N", 0.3327, 0.505, 0.5901], ["N", 0.4978, 0.833, 0.5906], ["N", 0.499, 0.3375, 0.5896], ["N", 0.6709, 0.673, 0.5894], ["N", 0.8351, 0.007, 0.5905], ["N", 0.6646, 0.1685, 0.5902], ["N", 0.8345, 0.502, 0.5901], ["N", 0.0025, 0.8377, 0.5903], ["N", 0.0005, 0.3366, 0.5913], ["Ga", 0.1663, 0.6676, 0.549], ["Ga", 0.3334, 0.0004, 0.5486], ["Ga", 0.1665, 0.1678, 0.5485], ["Ga", 0.3329, 0.5007, 0.5484], ["Ga", 0.4992, 0.8327, 0.5484], ["Ga", 0.4999, 0.3336, 0.5479], ["Ga", 0.6676, 0.6676, 0.5478], ["Ga", 0.834, 0.0014, 0.5484], ["Ga", 0.6663, 0.1667, 0.5484], ["Ga", 0.8339, 0.5004, 0.5483], ["Ga", 0.0008, 0.8337, 0.5485], ["Ga", 0.0002, 0.3336, 0.5488], ["N", 0.0, 0.5, 0.5345], ["N", 0.1667, 0.8333, 0.5345], ["N", 0.0, 0.0, 0.5345], ["N", 0.1667, 0.3333, 0.5345], ["N", 0.3333, 0.6667, 0.5345], ["N", 0.3333, 0.1667, 0.5345], ["N", 0.5, 0.5, 0.5345], ["N", 0.6667, 0.8333, 0.5345], ["N", 0.5, 0.0, 0.5345], ["N", 0.6667, 0.3333, 0.5345], ["N", 0.8333, 0.6667, 0.5345], ["N", 0.8333, 0.1667, 0.5345], ["Ga", 0.0, 0.5, 0.4923], ["Ga", 0.1667, 0.8333, 0.4923], ["Ga", 0.0, 0.0, 0.4923], ["Ga", 0.1667, 0.3333, 0.4923], ["Ga", 0.3333, 0.6667, 0.4923], ["Ga", 0.3333, 0.1667, 0.4923], ["Ga", 0.5, 0.5, 0.4923], ["Ga", 0.6667, 0.8333, 0.4923], ["Ga", 0.5, 0.0, 0.4923], ["Ga", 0.6667, 0.3333, 0.4923], ["Ga", 0.8333, 0.6667, 0.4923], ["Ga", 0.8333, 0.1667, 0.4923], ["N", 0.1667, 0.6667, 0.4786], ["N", 0.3333, 1.0, 0.4786], ["N", 0.1667, 0.1667, 0.4786], ["N", 0.3333, 0.5, 0.4786], ["N", 0.5, 0.8333, 0.4786], ["N", 0.5, 0.3333, 0.4786], ["N", 0.6667, 0.6667, 0.4786], ["N", 0.8333, 1.0, 0.4786], ["N", 0.6667, 0.1667, 0.4786], ["N", 0.8333, 0.5, 0.4786], ["N", 0.0, 0.8333, 0.4786], ["N", 1.0, 0.3333, 0.4786], ["Ga", 0.1667, 0.6667, 0.4364], ["Ga", 0.3333, 1.0, 0.4364], ["Ga", 0.1667, 0.1667, 0.4364], ["Ga", 0.3333, 0.5, 0.4364], ["Ga", 0.5, 0.8333, 0.4364], ["Ga", 0.5, 0.3333, 0.4364], ["Ga", 0.6667, 0.6667, 0.4364], ["Ga", 0.8333, 1.0, 0.4364], ["Ga", 0.6667, 0.1667, 0.4364], ["Ga", 0.8333, 0.5, 0.4364], ["Ga", 0.0, 0.8333, 0.4364], ["Ga", 1.0, 0.3333, 0.4364], ["N", 0.0, 0.5, 0.4226], ["N", 0.1667, 0.8333, 0.4226], ["N", 0.0, 0.0, 0.4226], ["N", 0.1667, 0.3333, 0.4226], ["N", 0.3333, 0.6667, 0.4226], ["N", 0.3333, 0.1667, 0.4226], ["N", 0.5, 0.5, 0.4226], ["N", 0.6667, 0.8333, 0.4226], ["N", 0.5, 0.0, 0.4226], ["N", 0.6667, 0.3333, 0.4226], ["N", 0.8333, 0.6667, 0.4226], ["N", 0.8333, 0.1667, 0.4226], ["Ga", 0.0, 0.5, 0.3805], ["Ga", 0.1667, 0.8333, 0.3805], ["Ga", 0.0, 0.0, 0.3805], ["Ga", 0.1667, 0.3333, 0.3805], ["Ga", 0.3333, 0.6667, 0.3805], ["Ga", 0.3333, 0.1667, 0.3805], ["Ga", 0.5, 0.5, 0.3805], ["Ga", 0.6667, 0.8333, 0.3805], ["Ga", 0.5, 0.0, 0.3805], ["Ga", 0.6667, 0.3333, 0.3805], ["Ga", 0.8333, 0.6667, 0.3805], ["Ga", 0.8333, 0.1667, 0.3805], ["N", 0.1667, 0.6667, 0.3667], ["N", 0.3333, 1.0, 0.3667], ["N", 0.1667, 0.1667, 0.3667], ["N", 0.3333, 0.5, 0.3667], ["N", 0.5, 0.8333, 0.3667], ["N", 0.5, 0.3333, 0.3667], ["N", 0.6667, 0.6667, 0.3667], ["N", 0.8333, 1.0, 0.3667], ["N", 0.6667, 0.1667, 0.3667], ["N", 0.8333, 0.5, 0.3667], ["N", 0.0, 0.8333, 0.3667], ["N", 1.0, 0.3333, 0.3667], ["H", 0.3333, 1.0, 0.3447], ["H", 0.1667, 0.1667, 0.3447], ["H", 0.3333, 0.5, 0.3447], ["H", 0.5, 0.8333, 0.3447], ["H", 0.6667, 0.6667, 0.3447], ["H", 0.6667, 0.1667, 0.3447], ["H", 0.8333, 0.5, 0.3447], ["H", 0.0, 0.8333, 0.3447], ["H", 1.0, 0.3333, 0.3447], ["Ga", 0.0048, 0.4941, 0.0016], ["Ga", 0.1626, 0.8262, 0.9992], ["Ga", 0.9931, 0.9861, 0.0004], ["Ga", 0.1638, 0.3215, 0.9993], ["Ga", 0.3327, 0.6626, 0.0003], ["Ga", 0.3364, 0.1646, 0.9999], ["Ga", 0.4994, 0.498, 0.9991], ["Ga", 0.665, 0.8344, 0.0005], ["Ga", 0.4963, 0.0002, 0.9986], ["Ga", 0.6736, 0.3517, 0.0013], ["Ga", 0.8253, 0.641, 0.0025], ["Ga", 0.8387, 0.1625, 0.9958], ["N", 0.1693, 0.6649, 0.014], ["N", 0.3295, 0.9943, 0.0138], ["N", 0.1644, 0.1562, 0.0132], ["N", 0.3295, 0.4938, 0.0133], ["N", 0.4972, 0.8332, 0.0137], ["N", 0.4996, 0.3338, 0.0142], ["N", 0.6674, 0.6653, 0.0131], ["N", 0.8315, 0.9986, 0.0139], ["N", 0.6696, 0.1717, 0.0093], ["N", 0.8443, 0.4931, 0.0184], ["N", 0.993, 0.8183, 0.0134], ["N", 0.0006, 0.3244, 0.0134], ["Ga", 0.1671, 0.6669, 0.0558], ["Ga", 0.3328, 0.999, 0.0555], ["Ga", 0.1665, 0.1655, 0.0554], ["Ga", 0.3323, 0.4989, 0.0555], ["Ga", 0.4991, 0.8334, 0.0557], ["Ga", 0.4995, 0.3335, 0.056], ["Ga", 0.6664, 0.6668, 0.0556], ["Ga", 0.8332, 0.0007, 0.0555], ["Ga", 0.6681, 0.1677, 0.0542], ["Ga", 0.835, 0.4995, 0.0583], ["Ga", 0.9995, 0.8313, 0.0556], ["Ga", 0.9997, 0.3315, 0.0553], ["N", 0.0, 0.5, 0.0697], ["N", 0.1667, 0.8333, 0.0697], ["N", 0.0, 0.0, 0.0697], ["N", 0.1667, 0.3333, 0.0697], ["N", 0.3333, 0.6667, 0.0697], ["N", 0.3333, 0.1667, 0.0697], ["N", 0.5, 0.5, 0.0697], ["N", 0.6667, 0.8333, 0.0697], ["N", 0.5, 0.0, 0.0697], ["N", 0.6667, 0.3333, 0.0697], ["N", 0.8333, 0.6667, 0.0697], ["N", 0.8333, 0.1667, 0.0697], ["Ga", 0.0, 0.5, 0.1119], ["Ga", 0.1667, 0.8333, 0.1119], ["Ga", 0.0, 0.0, 0.1119], ["Ga", 0.1667, 0.3333, 0.1119], ["Ga", 0.3333, 0.6667, 0.1119], ["Ga", 0.3333, 0.1667, 0.1119], ["Ga", 0.5, 0.5, 0.1119], ["Ga", 0.6667, 0.8333, 0.1119], ["Ga", 0.5, 0.0, 0.1119], ["Ga", 0.6667, 0.3333, 0.1119], ["Ga", 0.8333, 0.6667, 0.1119], ["Ga", 0.8333, 0.1667, 0.1119], ["N", 0.1667, 0.6667, 0.1256], ["N", 0.3333, 1.0, 0.1256], ["N", 0.1667, 0.1667, 0.1256], ["N", 0.3333, 0.5, 0.1256], ["N", 0.5, 0.8333, 0.1256], ["N", 0.5, 0.3333, 0.1256], ["N", 0.6667, 0.6667, 0.1256], ["N", 0.8333, 1.0, 0.1256], ["N", 0.6667, 0.1667, 0.1256], ["N", 0.8333, 0.5, 0.1256], ["N", 0.0, 0.8333, 0.1256], ["N", 1.0, 0.3333, 0.1256], ["Ga", 0.1667, 0.6667, 0.1678], ["Ga", 0.3333, 1.0, 0.1678], ["Ga", 0.1667, 0.1667, 0.1678], ["Ga", 0.3333, 0.5, 0.1678], ["Ga", 0.5, 0.8333, 0.1678], ["Ga", 0.5, 0.3333, 0.1678], ["Ga", 0.6667, 0.6667, 0.1678], ["Ga", 0.8333, 1.0, 0.1678], ["Ga", 0.6667, 0.1667, 0.1678], ["Ga", 0.8333, 0.5, 0.1678], ["Ga", 0.0, 0.8333, 0.1678], ["Ga", 1.0, 0.3333, 0.1678], ["N", 0.0, 0.5, 0.1816], ["N", 0.1667, 0.8333, 0.1816], ["N", 0.0, 0.0, 0.1816], ["N", 0.1667, 0.3333, 0.1816], ["N", 0.3333, 0.6667, 0.1816], ["N", 0.3333, 0.1667, 0.1816], ["N", 0.5, 0.5, 0.1816], ["N", 0.6667, 0.8333, 0.1816], ["N", 0.5, 0.0, 0.1816], ["N", 0.6667, 0.3333, 0.1816], ["N", 0.8333, 0.6667, 0.1816], ["N", 0.8333, 0.1667, 0.1816], ["Ga", 0.0, 0.5, 0.2237], ["Ga", 0.1667, 0.8333, 0.2237], ["Ga", 0.0, 0.0, 0.2237], ["Ga", 0.1667, 0.3333, 0.2237], ["Ga", 0.3333, 0.6667, 0.2237], ["Ga", 0.3333, 0.1667, 0.2237], ["Ga", 0.5, 0.5, 0.2237], ["Ga", 0.6667, 0.8333, 0.2237], ["Ga", 0.5, 0.0, 0.2237], ["Ga", 0.6667, 0.3333, 0.2237], ["Ga", 0.8333, 0.6667, 0.2237], ["Ga", 0.8333, 0.1667, 0.2237], ["N", 0.1667, 0.6667, 0.2375], ["N", 0.3333, 1.0, 0.2375], ["N", 0.1667, 0.1667, 0.2375], ["N", 0.3333, 0.5, 0.2375], ["N", 0.5, 0.8333, 0.2375], ["N", 0.5, 0.3333, 0.2375], ["N", 0.6667, 0.6667, 0.2375], ["N", 0.8333, 1.0, 0.2375], ["N", 0.6667, 0.1667, 0.2375], ["N", 0.8333, 0.5, 0.2375], ["N", 0.0, 0.8333, 0.2375], ["N", 1.0, 0.3333, 0.2375], ["H", 0.3333, 1.0, 0.2595], ["H", 0.1667, 0.1667, 0.2595], ["H", 0.3333, 0.5, 0.2595], ["H", 0.5, 0.8333, 0.2595], ["H", 0.6667, 0.6667, 0.2595], ["H", 0.6667, 0.1667, 0.2595], ["H", 0.8333, 0.5, 0.2595], ["H", 0.0, 0.8333, 0.2595], ["H", 1.0, 0.3333, 0.2595], ["O", 0.9633, 0.8806, 0.8162], ["Hf", 0.1652, 0.0273, 0.6708], ["O", 0.15, 0.1088, 0.8492], ["Hf", 0.1291, 0.6328, 0.9329], ["O", 0.5041, 0.5158, 0.6412], ["O", 0.4836, 0.5122, 0.9603], ["O", 0.4991, 0.9733, 0.6438], ["Hf", 0.6721, 0.0055, 0.6692], ["O", 0.9729, 0.3664, 0.6973], ["O", 0.5037, 0.0121, 0.8445], ["O", 0.3899, 0.2145, 0.7439], ["O", 0.8124, 0.9798, 0.6905], ["O", 0.667, 0.1708, 0.6924], ["O", 0.8409, 0.6799, 0.6427], ["Hf", 0.15, 0.4971, 0.6742], ["O", 0.8439, 0.046, 0.7947], ["O", 0.2194, 0.5343, 0.9089], ["O", 0.9738, 0.5531, 0.907], ["Hf", 0.3608, 0.8873, 0.8735], ["O", 0.8353, 0.1176, 0.7378], ["O", 0.1659, 0.3017, 0.9588], ["O", 0.1578, 0.8186, 0.9587], ["O", 0.4195, 0.2836, 0.8555], ["Ba", 0.5997, 0.9991, 0.7891], ["O", 0.6795, 0.4593, 0.7623], ["O", 0.1937, 0.3481, 0.7558], ["Ba", 0.7367, 0.6896, 0.9371], ["O", 0.8656, 0.1604, 0.9557], ["O", 0.5014, 0.8518, 0.6936], ["Hf", 0.2977, 0.0005, 0.936], ["O", 0.2966, 0.6664, 0.6449], ["O", 0.6103, 0.1899, 0.7474], ["O", 0.3303, 0.0049, 0.6955], ["O", 0.0788, 0.2172, 0.8978], ["O", 0.3722, 0.716, 0.7533], ["O", 0.7238, 0.2957, 0.8772], ["O", 0.6602, 0.8307, 0.749], ["Hf", 0.6933, 0.5494, 0.7234], ["Ba", 0.1163, 0.8059, 0.7367], ["O", 0.8448, 0.7258, 0.7434], ["O", 0.366, 0.3981, 0.9015], ["Hf", 0.8256, 0.29, 0.7317], ["O", 0.471, 0.9818, 0.9585], ["Ba", 0.0106, 0.3904, 0.8724], ["O", 0.3856, 0.0864, 0.894], ["O", 0.1674, 0.7937, 0.7899], ["O", 0.3159, 0.4838, 0.6959], ["Hf", 0.2986, 0.2869, 0.8226], ["Hf", 0.3222, 0.3454, 0.7286], ["O", 0.0946, 0.2331, 0.8082], ["Hf", 0.4966, 0.1836, 0.7108], ["Hf", 0.3299, 0.8333, 0.6695], ["O", 0.8293, 0.9321, 0.9089], ["Hf", 0.682, 0.8841, 0.8805], ["O", 0.6957, 0.7065, 0.6982], ["O", 0.0099, 0.4959, 0.9625], ["O", 0.1566, 0.0526, 0.9201], ["O", 0.6926, 0.8633, 0.6423], ["Hf", 0.4053, 0.581, 0.8733], ["O", 0.4599, 0.4089, 0.7972], ["O", 0.5042, 0.3612, 0.6968], ["Ba", 0.2017, 0.5626, 0.7901], ["O", 0.1919, 0.3692, 0.6453], ["Hf", 0.9969, 0.1902, 0.7674], ["O", 0.7796, 0.4369, 0.7066], ["Hf", 0.9562, 0.0491, 0.8286], ["O", 0.6366, 0.836, 0.9615], ["O", 0.5174, 0.6923, 0.9103], ["O", 0.0059, 0.9922, 0.6436], ["O", 0.9933, 0.4819, 0.6452], ["O", 0.1928, 0.6757, 0.6949], ["Hf", 0.1662, 0.9272, 0.8165], ["O", 0.2249, 0.2018, 0.6953], ["O", 0.5992, 0.7046, 0.8559], ["O", 0.9599, 0.9507, 0.9622], ["O", 0.619, 0.2528, 0.813], ["O", 0.7321, 0.4957, 0.9708], ["Hf", 0.4885, 0.8296, 0.9372], ["O", 0.2822, 0.4407, 0.8431], ["Hf", 0.8496, 0.913, 0.7284], ["Hf", 0.3656, 0.371, 0.6641], ["O", 0.196, 0.879, 0.6461], ["O", 0.5634, 0.9472, 0.8994], ["O", 0.0217, 0.0366, 0.7503], ["O", 0.2996, 0.821, 0.9153], ["O", 0.9507, 0.3595, 0.7649], ["Hf", 0.2485, 0.1917, 0.888], ["O", 0.3166, 0.1868, 0.6434], ["O", 0.8061, 0.1798, 0.6448], ["O", 0.3242, 0.6527, 0.9589], ["O", 0.3669, 0.1601, 0.9616], ["O", 0.3441, 0.7097, 0.8596], ["Hf", 0.5573, 0.2082, 0.8547], ["O", 0.3176, 0.121, 0.8021], ["O", 0.5024, 0.5337, 0.7377], ["O", 0.8083, 0.0323, 0.8541], ["Ba", 0.7055, 0.6705, 0.7947], ["Hf", 0.81, 0.3524, 0.6667], ["Hf", 0.8272, 0.819, 0.6651], ["O", 0.9959, 0.8911, 0.6953], ["Hf", 0.5256, 0.285, 0.78], ["O", 0.1952, 0.8637, 0.853], ["Hf", 0.3147, 0.4637, 0.9378], ["Hf", 0.9813, 0.0919, 0.9335], ["O", 0.6686, 0.3462, 0.6423], ["Hf", 0.4934, 0.7106, 0.725], ["Ba", 0.7664, 0.3263, 0.9329]]}, "definitions": "The barrier for holes is the channel's valence edge less the insulator's, and that for electrons is the insulator's conduction edge less the channel's. By our own rule, the glass's valence edge passes over one filled level for every 20 anions, which in oxides usually puts it 0.2 to 0.7 eV under the highest, and with nitrogen can put it further. Its conduction edge passes over up to as many empty levels that are spread over fewer than ten atoms.", "run_times": ["r²SCAN and HSE06 on the channel's crystal (4 atoms): 11 s on 16 vCPUs (Intel Xeon).", "melt, quench and vibrations of the glass with PET-MAD, 6 runs (98 atoms): 853 to 956 s each on 4 vCPUs (Intel Xeon).", "r²SCAN relaxation of the glass in the DFT code, 6 runs (98 atoms): 169 to 1,075 s each on 16 vCPUs (AMD EPYC, Intel Xeon).", "levels of the glass in the DFT code, once with HSE06 and twice with dielectric-dependent PBE0, 6 runs (98 atoms): 490 to 875 s each on 16 vCPUs (AMD EPYC, Intel Xeon).", "melt and quench of the insulator on the channel with PET-MAD, 10 runs (275 atoms): 776 to 3,564 s each on 16 vCPUs (AMD EPYC, Intel Xeon).", "r²SCAN relaxation of the stack in the DFT code, 10 runs (365 atoms): 426 to 1,045 s each on 16 vCPUs (AMD EPYC, Intel Xeon)."]}